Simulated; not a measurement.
{"formula": "HfNiGe", "space_group": "Pnma", "property": "core-level shift in X-ray photoemission", "of": {"line": "Ni 2p", "reference": "NiAl, in space group 221"}, "method": {"name": "r²SCAN without spin–orbit coupling, with a core electron lifted to the Fermi level on one atom in a supercell of 48 atoms, and the valence electrons relaxed (ΔSCF). Our own script subtracts the reference crystal's result", "program": "VASP 6.6.1", "known_error": "In our tests on 43 lines of metals it missed the measured shifts by 0.3 eV on average, and Pd's and Pt's in intermetallics were about 0.6 too high."}, "notes": ["A positive shift is a higher binding energy than the reference's. The initial-state part is from the level's depth in the ground state, and the screening part is positive where the hole is screened less well than in the reference. Satellites, vibrations and surfaces are left out.", "The level's depth is from the crystal's own cell, and the screening part from two runs of the supercell with the same settings, with the hole and without. There the hole's atom is a species of its own, and the others may have softer PAW files.", "The reference was calculated at its measured structure.", "The remaining notes are on the crystal's structure and ground state.", "A real form can lie above another if it is made at high pressure or temperature. DFT can also misrank two forms, as r²SCAN puts rutile above anatase, and hcp Co above bcc."], "values": {"binding_energy_from_the_fermi_level_eV": 852.78, "binding_energy_shift_eV": -0.02, "initial_state_part_eV": 0.09, "screening_part_eV": -0.11, "counted_from": "the Fermi level", "reference_counted_from": "the Fermi level"}, "structure": {"cell": {"a": 6.49, "b": 3.848, "c": 7.269}, "sites": [["Hf", "4c", 0.0184, 0.25, 0.1902], ["Ni", "4c", 0.1389, 0.25, 0.5622], ["Ge", "4c", 0.2652, 0.25, 0.8851]], "relaxed_in": "r²SCAN", "starting_structure": "a calculated one from the Materials Project"}, "ground_state": {"method": "r²SCAN", "program": "our DFT code", "energy_above_hull_meV_per_atom": 37, "magnetic_order": "none"}, "notes_on_the_results": {"notes": ["The remaining notes are on the crystal's structure and ground state.", "The crystal lies 37 meV per atom above another structure of this formula, one built by analogy with a form of HfNiSn, in space group F-43m."]}, "run_times": {"this_property": ["VASP, r²SCAN ground state with its core levels, 2 runs: 33 s (2 atoms, 8,788 k-points) and 8.0 min (12 atoms, 500 k-points) on 16 vCPUs.", "VASP, r²SCAN ΔSCF core-level binding energy from a ground state and a core-hole run, 2 runs: 3.7 min (32 atoms, 4×4×4 k-mesh) and 30 min (48 atoms, 32 k-points) on 16 vCPUs (AMD EPYC).", "Together these used 11 vCPU-hours.", "Its runs, timed or not, include those on its reference."]}}